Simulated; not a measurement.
{"formula": "Mn2Rh4Ir3", "space_group": "C2/m", "property": "magnetic ground state among collinear orders", "method": {"name": "r²SCAN", "program": "dft", "known_error": "On metals of V to Ni other than oxides and halides in our tests, it told rightly whether a magnet has a net moment or is an antiferromagnet in 82 of 96, made strong magnets' net moments 14% too large on average, and gave moments to 13 of 22 that have no magnetic order. Its competing phases and elements may have used any of our builds. Put on one zero, their energies agreed within 0.13 meV per atom in nine of ten, but about one magnetic run in fifty ended in another state."}, "notes": ["The moments are spins alone, and a site's is that within a sphere whose radius is about 0.4 of its atom's shortest bond.", "A label such as Rh1 counts that element's sites, in the structure's order.", "The values with spin–orbit coupling rest on a further run, with no atom moved and the spins started along c. All the others leave it out.", "Plain r²SCAN's moments in the antiferromagnetic metals that we tested were about right where the measured ones are large, but 1 to 2 μB too high where those are about 2 μB or less. Plain r²SCAN also gives moments, small or large, to many metals that have no magnetic order."], "caution": "Some of these results are doubtful; see the notes after them.", "structure": {"cell": {"a": 8.518, "b": 3.817, "c": 8.071, "beta": 108.54}, "sites": [["Mn", "4i", 0.3346, 0, 0.779], ["Rh", "4i", -0.0017, 0, 0.3306], ["Rh", "4i", 0.3341, 0, 0.1108], ["Ir", "2a", 0, 0, 0], ["Ir", "4i", 0.3351, 0, 0.4492]], "relaxed_in": "r²SCAN", "starting_structure": "a calculated one from the Alexandria database"}, "values": {"magnetic_order": "antiferromagnetic", "kind_of_order_is_decided_in_this_method": true, "net_moment_μB_per_formula_unit": 0.0, "site_moments_μB": {"Mn": [3.63, -3.63], "Rh1": [0.09, -0.09], "Rh2": [0.12, -0.12], "Ir1": [0.08, -0.08]}, "with_spin_orbit": {"sizes_of_spin_moments_μB": {"Mn": 3.63}}, "without_it_on_the_same_k_points": {"sizes_of_spin_moments_μB": {"Mn": 3.63}}, "list_of_orders": [{"order": "the ground state's order (spins opposed in none of the Mn–Mn pairs at 3.79 Å, none at 3.82 Å, all at 4.66 Å and all at 4.67 Å)", "energy_meV_per_magnetic_atom": -119}, {"order": "spins opposed in all of the Mn–Mn pairs at 3.79 Å, none at 3.82 Å, none at 4.66 Å and all at 4.67 Å", "energy_meV_per_magnetic_atom": -84}, {"order": "spins opposed in all of the Mn–Mn pairs at 3.79 Å, all at 3.82 Å, half at 4.66 Å and half at 4.67 Å", "energy_meV_per_magnetic_atom": -82}, {"order": "spins opposed in none of the Mn–Mn pairs at 3.79 Å, all at 3.82 Å, half at 4.66 Å and half at 4.67 Å", "energy_meV_per_magnetic_atom": -64}, {"order": "parallel spins", "energy_meV_per_magnetic_atom": 0}]}, "ground_state": {"method": "r²SCAN", "program": "dft", "energy_above_hull_meV_per_atom": 8}, "notes_on_the_results": {"notes": ["By their coarse meshes of k-points, the list's energies can be several meV off.", "Spins are parallel out to 3.82 Å, and opposed in all of the Mn–Mn pairs at 4.67 Å and in none at 5.37 Å. The spins form alternating (010) layers, 1.9 Å apart.", "This is the lowest state found from 12 collinear starts. The list's distances and energies, per Mn, are from rougher runs with fewer k-points, on the structure relaxed from parallel spins. With the two compared states relaxed and with the full k-points, this state lies 123 meV per Mn below parallel spins. The list leaves out further states, from −62 up."]}}